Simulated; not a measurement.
{"formula": "BaMgB12", "space_group": "Fm-3m", "property": "Bader charges", "method": {"name": "r²SCAN, with Bader's analysis of the density", "program": "our DFT code", "known_error": "In our tests on over 100 crystals, our DFT code's and VASP's mean charges of an element differed by 0.01 e in the median, and by about 0.3 e at most, in perchlorates, where our DFT code's match a calculation with all the electrons."}, "notes": ["A Bader charge is not an oxidation state: in a salt it's usually smaller, and in an alloy it also counts how the atoms share the space.", "Our own script averages the atoms' charges, and gives any maximum of the density on a bond between two like atoms of a non-metal or metalloid to those atoms."], "caution": "The crystal's structure or ground state is in some doubt; see the notes after the results.", "structure": {"cell": {"a": 8.377}, "sites": [["Ba", "4a", 0, 0, 0], ["Mg", "4b", 0.5, 0.5, 0.5], ["B", "48g", 0.1017, 0.25, 0.25]], "relaxed_in": "r²SCAN", "starting_structure": "a calculated one from the Alexandria database"}, "values": {"mean_charges_e": {"Ba": 1.43, "Mg": 1.77, "B": -0.27}, "mean_basin_volumes_Å3": {"Ba": 21.1, "Mg": 7.3, "B": 9.9}}, "ground_state": {"method": "r²SCAN", "program": "our DFT code", "energy_above_hull_meV_per_atom": 79, "magnetic_order": "none"}, "notes_on_the_results": {"notes": ["The remaining notes are on the crystal's structure and ground state.", "In r²SCAN, a gap as narrow as this crystal's is often half the real one, or less."]}, "run_times": {"this_property": ["Our DFT code, r²SCAN single point with Bader charges (14 atoms, 7×7×7 k-mesh): 20 s on 4 vCPUs (Intel Xeon)."]}}